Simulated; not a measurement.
{"formula": "Ca2Ag3Ge2", "space_group": "C2/m", "property": "relaxed structure and formation energy", "method": {"name": "r²SCAN", "program": "dft", "known_error": "On alloys and other crystals with few anions or none in our tests, it missed measured formation enthalpies by 0.05 eV per atom and volumes by 1.5% on average. Its competing phases and elements may have used any of our builds. Put on one zero, their energies agreed within 0.13 meV per atom in nine of ten, but about one magnetic run in fifty ended in another state."}, "notes": ["A learned potential took the relaxation's first steps, and DFT finished it. No distortion of lower symmetry was looked for, except any that an order of spins or orbitals brings, so the crystal may be unstable against one.", "The hull is built from a list of measured and predicted phases of these elements, in the same method. Most of those were relaxed by a learned potential and then loosely by DFT, which in a few left the potential's cell as it was.", "In our tests the cohesive energies of 22 transition metals missed by 0.4 eV per atom on average, and a compound carries its elements' errors in proportion.", "The states at the Fermi level are averaged over about 0.1 eV.", "A label such as Ag1 counts that element's sites, in the structure's order.", "The formation energy is relative to fcc Ca, fcc Ag and diamond Ge.", "Our list of phases has no other structure of this formula, so none was compared."], "values": {"formation_energy_eV_per_atom": -0.35, "energy_above_hull_meV_per_atom": 106, "cohesive_energy_eV_per_atom": 3.28, "band_gap_eV": 0.0, "states_at_fermi_level_per_eV_per_atom": 0.27, "unenhanced_sommerfeld_coefficient_mJ_per_K2_per_mol_of_atoms": 0.63, "density_g_per_cm3": 6.15, "volume_Å3_per_atom": 21.19, "magnetic_order": "none", "dimensions_of_bonding": 3, "is_polar": false, "nearest_neighbours_Å": {"Ag–Ge": 2.71, "Ca–Ge": 3.06}, "neighbours": {"Ca": "4 Ge (2 at 3.06, 1 at 3.09 and 1 at 3.15 Å), 8 Ag at 3.12 to 3.44 Å and 3 Ca (1 at 3.73 and 2 at 3.87 Å)", "Ag1": "4 Ge at 2.71 Å, 2 Ag at 2.84 Å and 6 Ca (2 at 3.43 and 4 at 3.44 Å)", "Ag2": "3 Ge (1 at 2.78 and 2 at 2.81 Å), 4 Ag (1 at 2.84, 1 at 2.91 and 2 at 3.39 Å) and 5 Ca (2 at 3.12, 2 at 3.29 and 1 at 3.39 Å)", "Ge": "5 Ag (2 at 2.71, 1 at 2.78 and 2 at 2.81 Å) and 4 Ca (2 at 3.06, 1 at 3.09 and 1 at 3.15 Å)"}, "shortest_distances_of_other_pairs_Å": {"Ge–Ge": 3.24}, "lowest_mixture_of_other_formulas": [{"formula": "CaAgGe", "space_group": "Pnma", "share_of_atoms": 0.857, "formation_energy_eV_per_atom": -0.531, "structure_is_from": "the Materials Project"}, {"formula": "Ag", "share_of_atoms": 0.143}], "energy_above_that_mixture_meV_per_atom": 106}, "structure": {"cell": {"a": 10.491, "b": 4.335, "c": 7.146, "beta": 114.12}, "sites": [["Ca", "4i", 0.3579, 0, 0.236], ["Ag", "2a", 0, 0, 0], ["Ag", "4i", 0.1145, 0, 0.4348], ["Ge", "4i", 0.3563, 0, 0.7945]], "relaxed_in": "r²SCAN", "before_relaxation": {"source": "a calculated one from the Alexandria database", "space_group": "C2/m", "cell": {"a": 10.515, "b": 4.386, "c": 7.188, "beta": 113.59}, "sites": [["Ca", "4i", 0.3581, 0, 0.2345], ["Ag", "2a", 0, 0, 0], ["Ag", "4i", 0.1165, 0, 0.4361], ["Ge", "4i", 0.3549, 0, 0.7929]]}}, "notes_on_the_results": {"notes": ["No lower state came from starting with parallel spins."]}, "run_times": {"relaxation_and_ground_state": ["The learned potential PET-MAD, first guess at the structure, which DFT may not use (7 atoms): 11 s on 4 vCPUs (AMD EPYC).", "r²SCAN single point, 4 runs (7 atoms): from 9 s (240 k-points, light settings) to 19 s (240 k-points, spin-polarised, light settings) on 4 vCPUs (AMD EPYC), summing to 55 s.", "r²SCAN single point (7 atoms, 672 k-points): 10 s on 16 vCPUs (AMD EPYC).", "r²SCAN relaxation, 2 runs (7 atoms): 17 s (288 k-points, 7 steps) and 18 s (672 k-points, 4 steps) on 16 vCPUs (AMD EPYC).", "r²SCAN single point with band energies (7 atoms, 300 k-points, bands at 424 k-points): 15 s on 16 vCPUs (AMD EPYC).", "Together these used 20 vCPU-minutes."]}}